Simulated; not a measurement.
{"layers_of": "N(CH3)3", "formula": "C3H9N", "series": "Only the coverage changes.", "face": "θ-CuAl₂(101)", "about": "Part of a network of reactions for the thermal atomic layer deposition of CuAl2 on itself. The slab was cut from the crystal at rev-vdW-DF2's lattice (a = 6.044, c = 4.870 Å), and is 6.3 Å thick, with its lowest 42% of atoms held and Al and Cu outermost. In rev-vdW-DF2 its surface energy is 20% above that of the lowest face that was tried, (001), at chemical potentials midway between those of the film's equilibria with its two neighbouring solids. In rev-vdW-DF2's tests of this slab with Cl, CO and an adatom, a finer k-mesh than the energies' moved an energy of adsorption by up to 0.03 eV (2.5%), a wider cell (where the site was the same) by 0.01 eV (1.1%), and more held layers by 0.11 eV (10.4%), where the percentages are of those energies' mean size. By rev-vdW-DF2's static energies this ending would take up more Al even at the film's Al-poor limit, so a lone fragment here binds to a face that would probably be partly covered. The film is taken to be this form of the crystal, though it may grow in another, or be amorphous.", "method": "Plane-wave PAW DFT in our DFT code. rev-vdW-DF2 made the structures and vibrations, from starts that learned potentials proposed, and r²SCAN+rVV10, optB88-vdW and RPBE are single points on those structures. optB88-vdW is close kin to rev-vdW-DF2, so their agreement shows little. RPBE has no dispersion, so it binds large fragments too weakly, to the slab and to each other. A star marks what is adsorbed. Energies are electronic, with no zero-point energy unless they say so. PET-MAD ran with D3 dispersion. The slab is Al48Cu24, with its lowest 30 atoms held, in a cell of 1.41 nm² by 22.5 Å, with a dipole correction. Its k-mesh is 2×2 shifted for structures and 3×3 shifted for energies, which are extrapolated from a Gaussian smearing of 0.2 eV. Each energy had a search for lower electronic states. rev-vdW-DF2's also tested for a magnet, and the other methods have spin only where it found one. Each layer is the lowest that was found with every copy whole and touching the slab, and with no atom of the slab over about 1.8 Å from its site. It has to repeat with the cell, so an order that doesn't fit is missed. Copies may not come within bonding distance, of about 1.25 single bonds, except by metal, Si or B atoms, or as bare P. Nothing here tests a layer against breaking up, or against a compound of the film.", "known_errors": ["Against 9 binding energies of H, O and small molecules on Ru, Rh and Ir, derived from measurements, the mean absolute error was 0.33 eV (29% of the mean size) in rev-vdW-DF2, 0.49 (43%) in r²SCAN+rVV10, 0.33 (29%) in optB88-vdW and 0.29 (25%) in RPBE. In rev-vdW-DF2, all of them were too strong. RPBE's error is mostly that of NH₃ and two alkanes, which it binds too weakly or not at all. In rev-vdW-DF2, 7 differences between them of over 0.2 eV (0.61 on average) were 25% off, and 100% had the right sign. So rev-vdW-DF2 missed our pass mark (0.2 eV and 25%, with differences under 50% off and 85% right in sign). Trends between faces are barely tested. No measured case had a halogen, a precursor or a large ligand, or was on Mo or a compound.", "Against the 7 densest layers seen in vacuum on Ru and Rh, the mean absolute error was 0.10 of a layer (17% of the mean size) in rev-vdW-DF2, 0.14 (23%) in r²SCAN+rVV10, 0.10 (17%) in optB88-vdW and 0.08 (14%) in RPBE. Ours end where one more molecule binds by under 30 kT, partly at assumed temperatures, and Cl's and Br's were 56% and 31% too dense in rev-vdW-DF2, though slow sticking may limit the measured ones. Against 2 measured falls of binding with coverage on Ru, the mean absolute error was 0.18 eV (41% of the mean size) in rev-vdW-DF2, 0.15 (34%) in r²SCAN+rVV10, 0.18 (40%) in optB88-vdW and 0.07 (16%) in RPBE. So rev-vdW-DF2 met our pass mark (20% in the layers, and 0.2 eV and 50% in the falls). No measured case was of a large ligand, or on Mo or a compound.", "For 42 random fragments and faces, a search twice as long from another seed differed by 0.010 eV a copy on average over 216 counts (4% of their mean change with coverage), and 0.24 at worst, where no atom of the slab had moved by over 0.8 Å. Where one had, it was 0.037 eV a copy on average over 69 counts (11% of their mean change with coverage), and 0.23 at worst.", "In 54 random cases with no spin in the narrower cells, VASP's r²SCAN+rVV10 gave the changes in a copy's mean energy with coverage within 0.011 eV of this program's on average (2.4% of their mean size), and 0.05 eV at worst."], "search": "At each count the learned potential PET-MAD began 80 to 96 relaxations, of ordered and random arrangements and of changes to the lowest. Another learned potential also ranked the lowest, with short anneals. DFT relaxed up to 5 of each count, and a lower one may exist.", "reaction": "N(CH3)3(g) → N(CH3)3*", "how_to_read": "A further copy's energy is the mean for those added since the row before. Structures have z from the clean slab's highest atom, and leave out H. Distances between copies leave out H.", "clean_face_in_rev-vdW-DF2": {"sides_Å": [[12.09, 0.0], [-3.02, 11.64]], "repeats_of_its_smallest_cell": 6, "work_function_eV": 4.6, "highest_atoms_Å": "Cu -0.02 5.92 -2.20; Cu 6.03 5.92 -2.20; Cu 3.01 2.04 -2.20; Cu 9.05 2.04 -2.20; Cu 9.05 9.81 -2.20; Cu 3.01 9.81 -2.20; Al 10.03 4.37 -1.84; Al 3.99 4.37 -1.84; Al 0.96 0.49 -1.84; Al 7.01 0.49 -1.84; Al 7.01 8.26 -1.84; Al 0.96 8.26 -1.84; Al 2.02 5.88 -0.70; Al 8.06 5.88 -0.70; Al 5.04 2.00 -0.70; Al 11.09 1.99 -0.70; Al -1.00 9.76 -0.70; Al 5.04 9.76 -0.70; Cu 0.02 4.31 -0.32; Cu 6.06 4.31 -0.31; Cu 3.04 0.43 -0.31; Cu 9.08 0.42 -0.32; Cu 9.08 8.19 -0.32; Cu 3.04 8.19 -0.32; Al 4.68 6.40 0.00; Al -1.36 6.40 0.00; Al 7.71 2.52 0.00; Al 1.66 2.52 0.00; Al 1.66 10.29 0.00; Al 7.71 10.28 0.00"}, "layers": [{"copies": 1, "per_nm²": 0.7, "each_further_copy_eV": {"rev-vdW-DF2": -1.04, "r²SCAN+rVV10": -1.25, "optB88-vdW": -1.1, "RPBE": -0.23, "range": "1.02 eV, 113% of their mean size (0.21 eV without RPBE)", "signs": "agree"}, "in_rev-vdW-DF2": {"copies_by_their_bonds": {"N to 1 Al": 1}, "bonds_to_the_slab_Å": {"N–Al": "2.15"}, "mean_bader_charge_e": -0.09, "work_function_eV": 3.69, "largest_move_of_a_slab_atom_Å": 0.1, "structure_Å": "C 1.16 11.34 2.81; N 1.88 10.22 2.16; C 3.32 10.30 2.53; C 1.32 8.93 2.63"}}, {"copies": 2, "per_nm²": 1.4, "each_further_copy_eV": {"rev-vdW-DF2": -0.86, "r²SCAN+rVV10": -1.01, "optB88-vdW": -0.93, "RPBE": 0.05, "range": "1.06 eV, 149% of their mean size (0.15 eV without RPBE)", "signs": "differ, but only by RPBE's"}, "mean_of_all_copies_eV": {"rev-vdW-DF2": -0.95, "r²SCAN+rVV10": -1.13, "optB88-vdW": -1.02, "RPBE": -0.09}, "in_rev-vdW-DF2": {"copies_by_their_bonds": {"N to 1 Al": 2}, "bonds_to_the_slab_Å": {"N–Al": "2.19"}, "to_the_nearest_other_copy_Å": "4.05", "mean_bader_charge_e": -0.11, "work_function_eV": 3.03, "largest_move_of_a_slab_atom_Å": 0.09, "structure_Å": "C -1.85 7.47 2.83; N -1.14 6.34 2.19; C 0.29 6.40 2.55; C -1.72 5.05 2.65; C 4.32 5.05 2.65; N 4.91 6.34 2.19; C 4.20 7.47 2.83; C 6.34 6.40 2.55"}}, {"copies": 3, "per_nm²": 2.1, "each_further_copy_eV": {"rev-vdW-DF2": -0.63, "r²SCAN+rVV10": -0.66, "optB88-vdW": -0.72, "RPBE": 0.28, "range": "1.00 eV, 175% of their mean size (0.09 eV without RPBE)", "signs": "differ, but only by RPBE's"}, "mean_of_all_copies_eV": {"rev-vdW-DF2": -0.84, "r²SCAN+rVV10": -0.97, "optB88-vdW": -0.92, "RPBE": 0.03}, "in_rev-vdW-DF2": {"copies_by_their_bonds": {"N to 1 Al": 3}, "bonds_to_the_slab_Å": {"N–Al": "2.24 to 2.28"}, "to_the_nearest_other_copy_Å": "3.70 to 3.81", "mean_bader_charge_e": -0.13, "work_function_eV": 2.61, "largest_move_of_a_slab_atom_Å": 0.26, "structure_Å": "C 0.53 6.52 2.62; N -0.87 6.80 2.26; C -1.77 5.79 2.85; C -1.25 8.14 2.73; C 6.58 6.48 2.56; N 5.16 6.66 2.23; C 4.37 5.55 2.79; C 4.69 7.95 2.77; C 2.54 2.34 2.95; N 1.34 1.76 2.31; C 1.32 0.30 2.52; C 0.13 2.36 2.90"}}, {"copies": 4, "per_nm²": 2.8, "each_further_copy_eV": {"rev-vdW-DF2": -0.6, "r²SCAN+rVV10": -0.63, "optB88-vdW": -0.72, "RPBE": 0.39, "range": "1.11 eV, 190% of their mean size (0.12 eV without RPBE)", "signs": "differ, but only by RPBE's"}, "mean_of_all_copies_eV": {"rev-vdW-DF2": -0.78, "r²SCAN+rVV10": -0.89, "optB88-vdW": -0.87, "RPBE": 0.12}, "in_rev-vdW-DF2": {"copies_by_their_bonds": {"N to 1 Al": 4}, "bonds_to_the_slab_Å": {"N–Al": "2.33"}, "to_the_nearest_other_copy_Å": "3.78 to 3.79", "mean_bader_charge_e": -0.13, "work_function_eV": 2.3, "largest_move_of_a_slab_atom_Å": 0.21, "structure_Å": "C 6.66 -0.98 2.62; N 5.23 -0.84 2.31; C 4.46 -1.91 2.95; C 4.74 0.47 2.75; C 0.62 -0.98 2.62; N -0.81 -0.84 2.31; C -1.59 -1.92 2.95; C -1.30 0.47 2.75; C -2.37 6.67 3.05; N -1.48 5.75 2.33; C -0.11 5.89 2.84; C -1.95 4.37 2.50; C 3.67 6.67 3.05; N 4.56 5.75 2.33; C 5.94 5.89 2.84; C 4.09 4.37 2.50"}}], "denser_layers": "With 5 copies DFT's relaxations left no such layer: a copy rose out of contact with the slab (6 starts). So the last row is where the search ended, and a real layer may saturate before or after it.", "whether_the_methods_agree_on_further_copies": {"margin_eV": 0.05, "on_each_member's_sign": {"agree": 1, "disagree": 2, "too_close_to_tell": 1}, "on_each_pair's_order": {"agree": 5, "disagree": 0, "too_close_to_tell": 1}}, "run_times": ["a search for a fragment's layers with the learned potential PET-MAD (176 atoms): 3,388 s on 16 vCPUs (AMD EPYC).", "anneals by molecular dynamics, and relaxations with a learned potential, and not DFT, 6 runs (85 to 150 atoms): 116 to 155 s each on one shared H100.", "relaxations with a learned potential, and not DFT, 6 runs (85 to 150 atoms): 2 to 3 s each on one shared H100.", "rev-vdW-DF2 relaxation of a slab in our DFT code, 27 runs (72 to 150 atoms): 31 to 1,243 s each on 16 vCPUs (AMD EPYC, Intel Xeon).", "rev-vdW-DF2 single point on a slab in our DFT code, with a search for lower electronic states, 6 runs (72 to 124 atoms): 18 to 322 s each on 16 vCPUs (AMD EPYC, Intel Xeon).", "r²SCAN+rVV10 single point on a slab in our DFT code, with a search for lower electronic states, 5 runs (72 to 124 atoms): 127 to 252 s each on 16 vCPUs (AMD EPYC, Intel Xeon).", "optB88-vdW single point on a slab in our DFT code, with a search for lower electronic states, 5 runs (72 to 124 atoms): 28 to 150 s each on 16 vCPUs (AMD EPYC, Intel Xeon).", "RPBE single point on a slab in our DFT code, with a search for lower electronic states, 5 runs (72 to 124 atoms): 21 to 98 s each on 16 vCPUs (AMD EPYC, Intel Xeon)."]}